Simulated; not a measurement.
{"formula": "Ti5B6", "space_group": "Cmmm", "property": "surface energy and work function", "of": {"face": "(0 2 1)", "termination": "half a plane of Ti, with Ti at 0.35 Å, Ti at 0.72 Å and B at 1.05 Å beneath it as cut"}, "method": {"name": "r²SCAN on a slab", "program": "dft", "known_error": "In our r²SCAN tests, work functions were 0.2 eV too low on average and up to 0.7 (37 faces of 16 crystals), and five elements' mean surface energies within 21% of measurement; compounds' are untested."}, "notes": ["The surface stress is rough: in our test on one face of a metal, it went from 0.8 to 1.9 N/m with the mesh and the thickness.", "The cut leaves half of one plane on each side, and a face that ends in a whole plane can have very different values.", "The cut breaks 51.2 Ti–B (2.33 to 2.44 Å) and 37.0 Ti–Ti (2.86 to 3.26 Å) bonds per nm², for the two new faces together.", "The slab is bare and stoichiometric. A learned potential (PET-OMat) chose its cut and starting positions, from which r²SCAN relaxed it. A reconstruction may have been missed, and no other thickness was tried."], "structure": {"cell": {"a": 3.037, "b": 22.204, "c": 3.265}, "sites": [["Ti", "2a", 0, 0, 0], ["Ti", "4i", 0, 0.3857, 0], ["Ti", "4j", 0, 0.1948, 0.5], ["B", "4i", 0, 0.2722, 0], ["B", "4j", 0, 0.0816, 0.5], ["B", "4j", 0, 0.4603, 0.5]], "relaxed_in": "r²SCAN", "starting_structure": "a calculated one, made by putting other elements into a structure from the Materials Project or the Crystallography Open Database and relaxing it with the learned potential PET-OMat", "slab": {"atoms": 88, "thickness_A": 12.5, "surface_cell": {"a": 3.04, "b": 23.14, "gamma": 90.0}}}, "values": {"surface_energy_J_per_m2": 3.82, "work_function_eV": 3.16, "tensile_surface_stress_averaged_over_directions_N_per_m": 1.2, "outer_atoms_move_out_from_slab_middle_A": {"Ti": -0.18}}, "ground_state": {"method": "r²SCAN", "program": "dft", "energy_above_hull_meV_per_atom": 3, "magnetic_order": "none"}, "notes_on_the_results": {"notes": ["Another cut of this face gives 3.83 J/m², as the mean of its two sides."]}, "run_times": {"this_property": ["The learned potential PET-OMat, first guess at the structure, which DFT may not use (11 atoms): 9 s on 4 vCPUs (AMD EPYC).", "The learned potential PET-OMat, screening and relaxations of candidate slabs, 3 runs (at most 112 atoms): from 52 s (1 face) to 7.2 min (15 faces) on 16 vCPUs (AMD EPYC), summing to 9.3 min.", "r²SCAN relaxation in a fixed cell (11 atoms, 144 k-points, cell with vacuum, 6 steps): 35 s on 4 vCPUs (Intel Xeon 6975P-C).", "r²SCAN relaxation in a fixed cell, 3 runs (cell with vacuum): from 68 s (44 atoms, 48 k-points, 5 steps) to 2.3 min (88 atoms, 24 k-points, 6 steps) on 16 vCPUs (Intel Xeon), summing to 5.6 min.", "r²SCAN single point, 4 runs (11 atoms): from 22 s (306 k-points, cell with vacuum) to 81 s (1,890 k-points) on 4 vCPUs, summing to 3.5 min.", "r²SCAN single point, 3 runs (cell with vacuum): from 97 s (44 atoms, 90 k-points) to 2.8 min (88 atoms, 54 k-points) on 16 vCPUs (Intel Xeon), summing to 6.6 min.", "r²SCAN single point (22 atoms, 1,134 k-points): 4 s on one H100 GPU.", "Together these used 6.0 vCPU-hours and 4 s of an H100.", "These runs were for 4 cuts of its faces together."]}}